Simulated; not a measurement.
{"formula": "Y3Au7Ga4", "space_group": "C2/m", "property": "relaxed structure and formation energy", "method": {"name": "r²SCAN", "program": "our DFT code", "known_error": "On alloys and other crystals with few anions or none in our tests, it missed measured formation enthalpies by 0.05 eV per atom and volumes by 1.5% on average. Its competing phases and elements may have used any of our builds. Put on one zero, their energies agreed within 0.13 meV per atom in nine of ten, but about one magnetic run in fifty ended in another state."}, "notes": ["A learned potential took the relaxation's first steps, and DFT finished it. No distortion of lower symmetry was looked for, except any that an order of spins or orbitals brings, so the crystal may be unstable against one.", "The values with spin–orbit coupling rest on a further run, with no atom moved. All the others leave it out. In our tests on six compounds, our DFT code and VASP differed by 0.01 eV per atom on average in the coupling's effect on the formation energy.", "The hull is built from a list of measured and predicted phases of these elements, in the same method. Most of those were relaxed by a learned potential and then loosely by DFT, which in a few left the potential's cell as it was.", "In our tests the cohesive energies of 22 transition metals missed by 0.4 eV per atom on average, and a compound carries its elements' errors in proportion.", "The states at the Fermi level are averaged over about 0.1 eV.", "A label such as Y1 counts that element's sites, in the structure's order.", "The formation energy is relative to hcp Y (ferromagnetic in r²SCAN, unlike the real metal; the moments lower that metal by about 40 meV per Y atom), fcc Au and α-Ga.", "Our list of phases has no other structure of this formula, so none was compared."], "structure": {"cell": {"a": 16.202, "b": 4.34, "c": 9.359, "beta": 124.33}, "sites": [["Y", "2a", 0, 0, 0], ["Y", "4i", 0.3184, 0, 0.3247], ["Au", "2c", 0, 0, 0.5], ["Au", "4i", 0.1407, 0, 0.4021], ["Au", "4i", 0.3146, 0, 0.9548], ["Au", "4i", 0.4997, 0, 0.7309], ["Ga", "4i", 0.1246, 0, 0.8413], ["Ga", "4i", 0.324, 0, 0.6947]], "relaxed_in": "r²SCAN", "before_relaxation": {"source": "a calculated one from the Alexandria database", "space_group": "C2/m", "cell": {"a": 16.367, "b": 4.393, "c": 9.388, "beta": 124.11}, "sites": [["Y", "2a", 0, 0, 0], ["Y", "4i", 0.3173, 0, 0.3235], ["Au", "2c", 0, 0, 0.5], ["Au", "4i", 0.1412, 0, 0.4037], ["Au", "4i", 0.3154, 0, 0.9564], ["Au", "4i", 0.4992, 0, 0.7279], ["Ga", "4i", 0.1254, 0, 0.842], ["Ga", "4i", 0.3245, 0, 0.6956]]}}, "values": {"formation_energy_eV_per_atom": -0.68, "energy_above_hull_meV_per_atom": 14, "cohesive_energy_eV_per_atom": 4.08, "band_gap_eV": 0.0, "states_at_fermi_level_per_eV_per_atom": 0.42, "unenhanced_sommerfeld_coefficient_mJ_per_K2_per_mol_of_atoms": 0.99, "density_g_per_cm3": 11.76, "volume_Å3_per_atom": 19.41, "magnetic_order": "none", "formation_energy_with_spin_orbit_eV_per_atom": -0.704, "band_gap_with_spin_orbit_eV": 0.0, "states_at_fermi_level_with_spin_orbit_per_eV_per_atom": 0.42, "dimensions_of_bonding": 3, "is_polar": false, "nearest_neighbours_Å": {"Au–Ga": 2.52, "Y–Ga": 3.1}, "neighbours": {"Y1": "6 Ga (2 at 3.11 and 4 at 3.44 Å) and 10 Au (2 at 3.11, 4 at 3.32 and 4 at 3.53 Å)", "Y2": "5 Ga (4 at 3.10 and 1 at 3.41 Å) and 10 Au at 3.13 to 3.43 Å", "Au1": "2 Ga at 2.65 Å, 6 Au (2 at 2.90 and 4 at 3.06 Å) and 4 Y at 3.26 Å [cuboctahedron]", "Au2": "3 Ga (2 at 2.54 and 1 at 2.67 Å), 3 Au (2 at 2.87 and 1 at 2.90 Å) and 4 Y (1 at 3.11, 2 at 3.13 and 1 at 3.34 Å)", "Au3": "4 Ga (1 at 2.52, 1 at 2.63 and 2 at 2.68 Å), 1 Au at 2.78 Å and 5 Y (2 at 3.14, 1 at 3.43 and 2 at 3.53 Å) [2 more Au at 3.44 Å]", "Au4": "3 Ga (1 at 2.67 and 2 at 2.74 Å), 5 Au (1 at 2.78, 2 at 2.87 and 2 at 3.06 Å) and 4 Y (1 at 3.24, 1 at 3.27 and 2 at 3.32 Å)", "Ga1": "6 Au at 2.63 to 2.74 Å and 3 Y (2 at 3.10 and 1 at 3.11 Å)", "Ga2": "5 Au (1 at 2.52, 2 at 2.54 and 2 at 2.67 Å) and 5 Y (2 at 3.10, 1 at 3.41 and 2 at 3.44 Å)"}, "shortest_distances_of_other_pairs_Å": {"Ga–Ga": 3.73}, "lowest_mixture_of_other_formulas": [{"formula": "YAu2Ga2", "space_group": "P4/nmm", "share_of_atoms": 0.714, "formation_energy_eV_per_atom": -0.667, "structure_is_from": "OQMD"}, {"formula": "YAu3", "space_group": "Pmmn", "share_of_atoms": 0.286, "formation_energy_eV_per_atom": -0.759, "structure_is_from": "the Materials Project"}], "energy_above_that_mixture_meV_per_atom": 14}, "notes_on_the_results": {"notes": ["The relaxed crystal is itself among the listed phases, one from Alexandria.", "No lower state came from starting with parallel or opposed spins."]}, "run_times": {"relaxation_and_ground_state": ["The learned potential PET-MAD, first guess at the structure, which DFT may not use (14 atoms): 21 s on 4 vCPUs (AMD EPYC).", "Our DFT code, r²SCAN single point, 12 runs: from 11 s (14 atoms, 135 k-points, light settings) to 94 s (14 atoms, 135 k-points, spin-polarised, light settings) on 4 vCPUs, summing to 9.0 min.", "Our DFT code, r²SCAN single point, 2 runs (14 atoms, 135 k-points, spin-polarised, light settings): 7 to 11 s each on 16 vCPUs (AMD EPYC).", "Our DFT code, r²SCAN relaxation, 2 runs (14 atoms): 12 s (135 k-points, 5 steps) and 74 s (324 k-points, 4 steps) on 16 vCPUs.", "Our DFT code, r²SCAN single point with band energies (14 atoms, 189 k-points, bands at 214 k-points): 47 s on 4 vCPUs (Intel Xeon 6975P-C).", "Our DFT code, r²SCAN single point with density of states (14 atoms, 81 k-points, 648-point k-mesh for the density of states): 3 s on one H100 GPU.", "Our DFT code, r²SCAN+SOC single point with density of states (14 atoms, 81 k-points, 648-point k-mesh for the density of states): 4 s on one H100 GPU.", "Together these used 68 vCPU-minutes and 7 s of an H100."]}}